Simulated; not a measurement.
{"formula": "MoS2", "space_group": "R3m", "property": "a dopant's or impurity's charge states, levels and formation energy", "of": {"defect": "interstitial Al"}, "series": ["Guests between the atoms in MoS2 (R3m)", "Al between the atoms in different crystals"], "results": {"r²SCAN+rVV10": {"method": {"name": "r²SCAN+rVV10 supercell at one k-point, searched from several starting structures in PBEsol, corrected for its size, and set against HSE06's band edges, with the energies of the states that are stable or nearly so from a larger supercell of 96 atoms at four k-points", "program": "VASP 6.6.1 for the supercells and the alignment of the band edges, and our DFT code for the host's permittivities, gap in HSE06 and competing phases, with our own scripts for the search, the relaxations and the size correction", "known_error": "As it's run here, against 10 measured levels of interstitials (all in Si or Ge), this method was 0.08 eV off on average, or 7% of the gap (18% at worst), where guessing mid-gap is 27% off. Any that it didn't find in the gap (2) count as at its edge. That passed our mark. The tests of the method as it's run here weren't blind: the calculation, and our rules for which values count, were refined after results on those cases had been seen, though nothing was fitted to them. Formation energies were checked only for 8 interstitial 3d metals in Si, and were 0.43 eV (16%) from measured ones on average, and mostly too low.", "formation_energies": "They are VASP's, all lowered by 0.04 eV, which is our DFT code's difference from it on single points at a charge of +1, each with its own elements. That is because VASP's PAW files here are lighter."}, "values": {"host_band_gap_in_HSE06_eV": 1.43, "stable_charges": [3, 2, 1, 0], "transition_levels": [{"charges": "+3/+2", "above_valence_band_eV": 0.06, "below_conduction_band_eV": 1.36}, {"charges": "+2/+1", "above_valence_band_eV": 0.44, "below_conduction_band_eV": 0.99}, {"charges": "+1/0", "rests_on": "a hydrogen-like model with r²SCAN's band mass", "above_valence_band_eV": 1.35, "below_conduction_band_eV": 0.08, "kind": "shallow donor"}], "formation_energy_with_fermi_level_at_valence_band_top_eV": {"+3": 1.26, "+2": 1.33, "+1": 1.77, "0": 3.12}, "formation_energy_with_fermi_level_in_mid_gap_eV": 2.48, "growth_for_these_energies": {"favours_the_defect": "most", "chemical_potentials_from_elements_at_0_K_eV": {"Al": -1.21}, "in_equilibrium_with": ["solid AlMo₄S₈ from the Materials Project"]}, "unpaired_electrons": {"+3": 0, "+2": 1, "+1": 0}, "capture_of_a_carrier": {"check_of_the_relaxation_energy": {"method": "r²SCAN+rVV10 in VASP, on its own structures, corrected for each cell's size", "in_the_first_supercell_at_one_k_point_eV": 0.03, "in_96_atoms_with_four_k_points_eV": 0.03}, "charge_before": 2, "captures": "electron", "zero_phonon_line_eV": 0.99, "relaxation_energy_eV": 0.03, "mean_phonon_energy_meV": null, "huang_rhys_factor": null, "classical_barrier_to_nonradiative_capture_eV": null, "emission_peak_if_radiative_eV": 0.95, "emission_width_at_300_K_eV": 0.1}}, "bader_charges": {"method": "Bader's partition of r²SCAN+rVV10's density in our DFT code, on VASP's structures and spins, in units of e. They are usually much smaller than formal charges.", "by_the_cell's_charge": {"+3": {"guest": 2.4, "nearest_neighbours": [{"element": "S", "count": 6, "mean_charge": -0.92, "in_the_perfect_crystal": -0.66}]}, "+2": {"guest": 2.29, "nearest_neighbours": [{"element": "S", "count": 6, "mean_charge": -0.93, "in_the_perfect_crystal": -0.66}]}, "+1": {"guest": 2.17, "nearest_neighbours": [{"element": "S", "count": 6, "mean_charge": -0.93, "in_the_perfect_crystal": -0.66}]}}}, "second_code": {"method": "Our DFT code repeated the stable states in r²SCAN+rVV10 as single points on VASP's structures and spins, with its own PAW files and its own energies of the elements. It then searched each for a lower electronic state, with the spin free and the atoms held. The structures, the band edges, any change in a larger supercell and any hydrogen-like estimate are taken from the first calculation, so those aren't checked.", "levels_above_valence_band": {"(+3/+2)": {"VASP_eV": 0.06, "dft_eV": 0.09, "difference_as_percent_of_the_gap": 1.5}, "(+2/+1)": {"VASP_eV": 0.44, "dft_eV": 0.45, "difference_as_percent_of_the_gap": 0.9}}, "formation_energy_from_the_elements_in_mid_gap": {"VASP_eV": 1.31, "dft_eV": 1.27, "difference_as_percent": -2.8}, "search_by_charge": {"+3": "It found no state more than 0.05 eV lower.", "+2": "It found no state more than 0.05 eV lower.", "+1": "It found no state more than 0.05 eV lower."}}, "g0w0": {"method": "Our DFT code ran G₀W₀ from r²SCAN, without spin–orbit coupling, on the host's own cell, with a k-mesh of 9×9×4, and on the defect's closed shells, with the supercell's 48 sites and one k-point. A closed shell's quasiparticle gives the level with the atoms held, and our own code corrects that for the cell's size, taking its charge as a point. It also adds the change that treating the layers as dielectric slabs makes to r²SCAN+rVV10's level in that cell. VASP's energy of the relaxation that follows is added where an electron leaves, and subtracted where one arrives. A level that takes several electrons at once is the mean of its steps. These levels weren't converged in the cell's size or checked against measurements, and a d or f level can depend strongly on the functional from which G₀W₀ starts.", "host's_gap_eV": 1.37, "levels": {"(+3/+2)": {"r²SCAN+rVV10's_level_as_percent_of_HSE06's_gap": 4, "G₀W₀'s_level_above_its_valence_band_eV": -0.18, "as_percent_of_its_gap": -13, "steps": [{"from_charge": 3, "to_charge": 2, "G₀W₀'s_level_with_the_atoms_held_eV": -0.1, "r²SCAN+rVV10's_relaxation_energy_eV": 0.04, "change_in_a_larger_supercell_eV": -0.04}]}}}}, "HSE06": {"method": {"name": "HSE06 supercell at one k-point, with the atoms relaxed from where r²SCAN+rVV10 left them after a search in PBEsol, and corrected for its size, with r²SCAN+rVV10's changes of energy in a larger supercell of 96 atoms at four k-points", "program": "Our DFT code, after the semilocal runs in VASP 6.6.1, with our own scripts for the search, the relaxations and the size correction", "known_error": "As it's run here, against 9 measured levels of interstitials (all in Si or Ge), this method was 0.13 eV off on average, or 12% of the gap (28% at worst), where guessing mid-gap is 26% off. Any that it didn't find in the gap (2) count as at its edge. That missed our pass mark, since it lacked over a fifth of the levels. It gave no value for 1 more. The tests of the method as it's run here weren't blind: the calculation, and our rules for which values count, were refined after results on those cases had been seen, though nothing was fitted to them."}, "values": {"host_band_gap_eV": 1.3, "stable_charges": [3, 2, 1, 0], "transition_levels": [{"charges": "+3/+2", "above_valence_band_eV": 0.05, "below_conduction_band_eV": 1.25}, {"charges": "+2/+1", "above_valence_band_eV": 0.42, "below_conduction_band_eV": 0.87}, {"charges": "+1/0", "rests_on": "a hydrogen-like model with r²SCAN's band mass", "above_valence_band_eV": 1.22, "below_conduction_band_eV": 0.08, "kind": "shallow donor"}], "capture_of_a_carrier": {"check_of_the_relaxation_energy": {"method": "r²SCAN+rVV10 in VASP, on its own structures, corrected for each cell's size", "in_the_first_supercell_at_one_k_point_eV": 0.03, "in_96_atoms_with_four_k_points_eV": 0.03}, "charge_before": 2, "captures": "electron", "zero_phonon_line_eV": 0.87, "relaxation_energy_eV": 0.03, "mean_phonon_energy_meV": null, "huang_rhys_factor": null, "classical_barrier_to_nonradiative_capture_eV": null, "emission_peak_if_radiative_eV": 0.85, "emission_width_at_300_K_eV": 0.09}}}, "DD-RSH-CAM": {"method": {"name": "DD-RSH-CAM supercell at one k-point, with the atoms relaxed from where r²SCAN+rVV10 left them after a search in PBEsol, and corrected for its size, with r²SCAN+rVV10's changes of energy in a larger supercell of 96 atoms at four k-points", "program": "Our DFT code, after the semilocal runs in VASP 6.6.1, with our own scripts for the search, the relaxations and the size correction", "known_error": "As it's run here, against 9 measured levels of interstitials (all in Si or Ge), this method was 0.23 eV off on average, or 20% of the gap (54% at worst), and mostly too high, where guessing mid-gap is 26% off. Any that it didn't find in the gap (2) count as at its edge. That missed our pass mark, since it lacked over a fifth of the levels. It gave no value for 1 more. The tests of the method as it's run here weren't blind: the calculation, and our rules for which values count, were refined after results on those cases had been seen, though nothing was fitted to them."}, "values": {"host_band_gap_eV": 1.32, "stable_charges": [2, 1, 0], "transition_levels": [{"charges": "+2/+1", "above_valence_band_eV": 0.37, "below_conduction_band_eV": 0.95}, {"charges": "+1/0", "rests_on": "a hydrogen-like model with r²SCAN's band mass", "above_valence_band_eV": 1.25, "below_conduction_band_eV": 0.08, "kind": "shallow donor"}], "capture_of_a_carrier": {"check_of_the_relaxation_energy": {"method": "r²SCAN+rVV10 in VASP, on its own structures, corrected for each cell's size", "in_the_first_supercell_at_one_k_point_eV": 0.03, "in_96_atoms_with_four_k_points_eV": 0.03}, "charge_before": 2, "captures": "electron", "zero_phonon_line_eV": 0.95, "relaxation_energy_eV": 0.03, "mean_phonon_energy_meV": null, "huang_rhys_factor": null, "classical_barrier_to_nonradiative_capture_eV": null, "emission_peak_if_radiative_eV": 0.92, "emission_width_at_300_K_eV": 0.09}}}}, "agreement": "The functionals r²SCAN+rVV10, HSE06 and DD-RSH-CAM agree that this defect can turn positive (a donor level), but not on its charges: in r²SCAN+rVV10 and HSE06 it is stable at a charge of +3, +2, +1 and 0; in DD-RSH-CAM at +2, +1 and 0. A level counts here however deep it is, and needn't dope the crystal. Of the levels that can be compared, (+2/+1) differs most: r²SCAN+rVV10, HSE06 and DD-RSH-CAM put it 31%, 32% and 28% of the way up their gaps, and differ by 4% of the gap. These results aren't independent: the hybrids start from r²SCAN+rVV10's structures and spins, or from each other's, and try no other charge, and r²SCAN+rVV10 takes HSE06's band edges.", "formation_energy_from_the_elements_in_mid_gap": {"about": "The guest comes from its element at 0 K, and any atom that it replaces returns to its own, so no compound limits their chemical potentials. The Fermi level is in the middle of HSE06's gap, and each method has its own lowest charge there. The elements have r²SCAN's structures and magnetic orders in each method, but for weak moments and moves worth under 0.05 eV, and any change that r²SCAN found in a larger supercell is added in each. Unless it's noted otherwise, the r²SCAN and rev-vdW-DF2 values are VASP's, shifted by our DFT code's difference from it on single points in r²SCAN. The HSE06 value comes from the same code and supercells as its levels, with no dispersion forces. The rev-vdW-DF2 value comes from single points in VASP on r²SCAN's structures and spins, at each charge within 0.5 eV of the lowest in r²SCAN. HSE06's and rev-vdW-DF2's formation energies haven't been checked against measurements.", "r²SCAN+rVV10": {"program": "VASP, shifted towards our DFT code", "charge": 1, "energy_eV": 1.27}, "HSE06": {"program": "our DFT code", "charge": 1, "energy_eV": 1.51, "by_charge_with_fermi_level_at_valence_band_top_eV": {"+3": 0.4, "+2": 0.44, "+1": 0.87}}, "rev-vdW-DF2": {"program": "VASP, shifted towards our DFT code", "charge": 1, "energy_eV": 1.19}, "agreement": {"on_the_sign": "they agree", "spread_eV": 0.32, "spread_as_percent_of_the_mean_size": 24}}, "explaining_quantities": {"about": "These are for the first supercell, and the charges that came out stable, except those whose energy is only an estimate. Each functional relaxes from the last one's structure, and stops once it's predicted to gain under 8 meV more (16 in r²SCAN, after its first step), so distances may be a few hundredths of an Å off its own minimum, or still the last one's. One k-point can split bonds that should be equal, by as much as 6% for a soft centre in a narrow gap, and so a splitting of that size doesn't show a real distortion. A guest's move off its site may be false too. Orbitals are Kohn–Sham ones at the supercell's one k-point, which misses the band edges, and count from that functional's own valence-band top with no correction for the cell's charge, so they aren't transition levels. The nearest atoms needn't all be bonded.", "host_band_edges_on_r²SCAN+rVV10's_structure_with_the_mean_potentials_aligned": {"r²SCAN+rVV10": {"valence_band_top_eV": 0.0, "conduction_band_bottom_eV": 1.03}, "HSE06": {"valence_band_top_eV": -0.29, "conduction_band_bottom_eV": 1.14}}, "host_static_permittivity_in_r²SCAN_principal_values": [5.9, 14.9, 14.9], "r²SCAN+rVV10": {"moments_and_shares": "within VASP's atomic spheres", "by_charge": {"+3": {"no_atom_moved_in_this_functional": true, "nearest_atoms_Å": {"S": [2.37, 2.38, 2.38, 2.41, 2.41, 2.42]}, "largest_move_of_a_host_atom_Å": 0.06, "the_cell's_moment_μB": 0, "highest_filled_orbital": {"eV": -0.61, "percent_on_the_guest": 0}, "lowest_empty_orbital": {"eV": 0.46, "percent_on_the_guest": 10}}, "+2": {"no_atom_moved_in_this_functional": true, "nearest_atoms_Å": {"S": [2.38, 2.38, 2.38, 2.43, 2.42, 2.43]}, "largest_move_of_a_host_atom_Å": 0.04, "the_cell's_moment_μB": 1, "moment_on_the_guest_μB": 0.1, "highest_filled_orbital": {"eV": 0.32, "percent_on_the_guest": 10}, "lowest_empty_orbital": {"eV": 0.56, "percent_on_the_guest": 9}}, "+1": {"no_atom_moved_in_this_functional": true, "nearest_atoms_Å": {"S": [2.39, 2.4, 2.4, 2.42, 2.43, 2.43]}, "largest_move_of_a_host_atom_Å": 0.06, "the_cell's_moment_μB": 0, "highest_filled_orbital": {"eV": 0.43, "percent_on_the_guest": 10}, "lowest_empty_orbital": {"eV": 1.03, "percent_on_the_guest": 0}}}}, "HSE06": {"moments_and_shares": "Hirshfeld's and Voronoi's, in our DFT code", "by_charge": {"+3": {"nearest_atoms_Å": {"S": [2.38, 2.38, 2.38, 2.42, 2.42, 2.42]}, "largest_move_of_a_host_atom_Å": 0.06, "the_cell's_moment_μB": 0, "highest_filled_orbital": {"eV": -0.67, "percent_on_the_guest": 0}, "lowest_empty_orbital": {"eV": 0.87, "percent_on_the_guest": 13}}, "+2": {"no_atom_moved_in_this_functional": true, "nearest_atoms_Å": {"S": [2.39, 2.39, 2.39, 2.44, 2.44, 2.44]}, "largest_move_of_a_host_atom_Å": 0.04, "the_cell's_moment_μB": 1, "moment_on_the_guest_μB": 0.13, "highest_filled_orbital": {"eV": 0.42, "percent_on_the_guest": 14}, "lowest_empty_orbital": {"eV": 0.97, "percent_on_the_guest": 13}}, "+1": {"no_atom_moved_in_this_functional": true, "nearest_atoms_Å": {"S": [2.4, 2.41, 2.42, 2.43, 2.44, 2.44]}, "largest_move_of_a_host_atom_Å": 0.06, "the_cell's_moment_μB": 0, "highest_filled_orbital": {"eV": 0.54, "percent_on_the_guest": 14}, "lowest_empty_orbital": {"eV": 1.44, "percent_on_the_guest": 1}}}}, "DD-RSH-CAM": {"moments_and_shares": "Hirshfeld's and Voronoi's, in our DFT code", "by_charge": {"+2": {"no_atom_moved_in_this_functional": true, "nearest_atoms_Å": {"S": [2.39, 2.39, 2.39, 2.44, 2.44, 2.44]}, "largest_move_of_a_host_atom_Å": 0.04, "the_cell's_moment_μB": 1, "moment_on_the_guest_μB": 0.13, "highest_filled_orbital": {"eV": 0.34, "percent_on_the_guest": 14}, "lowest_empty_orbital": {"eV": 0.95, "percent_on_the_guest": 13}}, "+1": {"no_atom_moved_in_this_functional": true, "nearest_atoms_Å": {"S": [2.4, 2.41, 2.42, 2.43, 2.44, 2.44]}, "largest_move_of_a_host_atom_Å": 0.06, "the_cell's_moment_μB": 0, "highest_filled_orbital": {"eV": 0.46, "percent_on_the_guest": 14}, "lowest_empty_orbital": {"eV": 1.46, "percent_on_the_guest": 1}}}}}, "structure": {"host": {"relaxed_in": "r²SCAN+rVV10", "relaxed_by": "our DFT code", "cell": {"a": 3.175, "c": 18.585}, "sites": [["Mo", "3a", 0, 0, 0], ["S", "3a", 0, 0, 0.2497], ["S", "3a", 0, 0, 0.417]], "starting_structure": "a measured one from the Crystallography Open Database"}, "defect_in_r²SCAN+rVV10": {"supercell_vectors_Å": [[6.351, -3.667, -6.195], [0.0, 7.333, -6.195], [6.351, 3.667, 6.195]], "the_16_nearest_atoms_from_the_guest_by_charge_Å": {"+3": [["S", -1.63, -0.94, 1.45], ["S", 1.63, -0.94, 1.45], ["S", 0.0, 1.88, 1.45], ["S", 1.56, 0.9, -1.61], ["S", -1.56, 0.9, -1.61], ["S", 0.0, -1.8, -1.62], ["Mo", 0.0, 0.0, 3.01], ["Mo", 0.0, 1.84, -3.18], ["Mo", -1.59, -0.92, -3.19], ["Mo", 1.59, -0.92, -3.19], ["S", 0.0, -3.69, 1.45], ["S", -3.2, 1.85, 1.44], ["S", 3.2, 1.85, 1.44], ["S", -3.18, -1.83, -1.62], ["S", 3.18, -1.83, -1.62], ["S", 0.0, 3.68, -1.62]], "+2": [["S", 0.0, 1.87, 1.47], ["S", -1.62, -0.94, 1.47], ["S", 1.62, -0.94, 1.47], ["S", 1.58, 0.91, -1.6], ["S", -1.58, 0.91, -1.6], ["S", 0.0, -1.82, -1.61], ["Mo", 0.0, 0.0, 3.04], ["Mo", 0.0, 1.84, -3.17], ["Mo", -1.59, -0.92, -3.18], ["Mo", 1.59, -0.92, -3.18], ["S", 0.0, -3.69, 1.46], ["S", 3.19, 1.84, 1.46], ["S", -3.19, 1.85, 1.46], ["S", 3.18, -1.83, -1.61], ["S", 0.0, 3.67, -1.61], ["S", -3.18, -1.83, -1.61]], "+1": [["S", -0.01, 1.85, 1.52], ["S", 1.59, -0.93, 1.53], ["S", -1.61, -0.93, 1.53], ["S", 1.58, 0.92, -1.58], ["S", -0.01, -1.84, -1.59], ["S", -1.6, 0.91, -1.58], ["Mo", -0.01, 0.0, 3.11], ["Mo", -0.01, 1.83, -3.14], ["Mo", 1.57, -0.92, -3.15], ["Mo", -1.59, -0.92, -3.15], ["S", 3.17, 1.84, 1.5], ["S", -0.01, -3.68, 1.49], ["S", -3.19, 1.84, 1.5], ["S", 3.16, -1.83, -1.58], ["S", -0.01, 3.66, -1.57], ["S", -3.18, -1.83, -1.58]]}}}, "notes": {"on all the methods": ["Charges from +3 to −1 were calculated, in a supercell of 48 atoms whose images lie 9.6 Å apart. There, at one mean-value k-point, away from Γ, VASP relaxed 86 defect structures with PBEsol, and then, with r²SCAN+rVV10, the best at each charge that the defect held. A relaxation stops, often at its first step in the second functional, once it is predicted to gain under 4 meV more in the first or 8 meV in the second (16 after its first step), and that gain is counted. One that runs out of steps may have up to 50 meV left. The size correction (after Kumagai and Oba) uses a static permittivity of 5.9 to 14.9 by axis. That correction takes the crystal as uniform, and served for the search's comparisons of sites, structures and spins in PBEsol and r²SCAN+rVV10, and for relaxation energies. For the formation energies and levels it was then replaced, in each functional and supercell, by a like correction for a Gaussian charge in a stack of dielectric slabs, one for each layer, with 0.7 Å of vacuum between them and the same overall permittivities. That includes a dipole across the nearest gap between layers, whose size was matched to the far atoms' potentials. None of the tests against measurements used the slabs. Of the structures in PBEsol, 60 began from random places, at charges of +3, +2, +1, 0 and −1. Where PBEsol left other forms near the best there, the lowest few were relaxed in r²SCAN+rVV10 too. That stage found no clearly lower state that is counted.", "Only its likeliest places and some random ones were calculated, so a lower one may have been missed.", "A guest that takes a host atom's site, and leaves that atom between the others, can count as this defect too, but the search often misses such forms. The values aren't compared with those of the two as separate defects, which may cost less.", "Only the nearest neighbours are listed, so longer bonds may be left out.", "Every value leaves out spin–orbit coupling, which in r²SCAN+rVV10 narrows the host's gap by 0.03 eV (3%).", "The host was relaxed with its symmetry kept. On a coarser k-mesh that both codes took, VASP's gap with the supercell's PAW files differs from our DFT code's in HSE06 by +0.014 eV (+1.0%), and in DD-RSH-CAM by +0.005 eV (+0.4%).", "DD-RSH-CAM's share of exact exchange comes from the electronic permittivity in r²SCAN, and wasn't made self-consistent. Fitted to the screening in the random-phase approximation on r²SCAN's bands, its inverse range is 1.39 Å⁻¹.", "The search can still miss a lower structure. In 91 settled defects of a random sample, twelve further random starting structures at each charge that they held lowered the least energy at some Fermi level by over 0.1 eV in 11, in r²SCAN's first supercell. The median of those falls was 0.4 eV (17% of the gap), and the largest 1.9 eV. Counting unstable charges too, 27 of 424 states fell by over 0.1 eV. This record's values include no such further random structures.", "To scale any error here, 0.1 eV is 7% of this crystal's gap in HSE06. The tests and other runs of ours that the methods' notes cite mostly used earlier builds of the programs."], "on r²SCAN+rVV10": ["Aligned by the mean electrostatic potential, HSE06's valence-band top lies 0.29 eV below r²SCAN+rVV10's, and its conduction-band bottom 0.11 eV above r²SCAN+rVV10's, whose gap is 1.03 eV with the supercell's settings. Unless it is said below, a deep level stays put while those edges move, so its depth changes by that edge's shift.", "With r²SCAN+rVV10, VASP also relaxed the states that are stable or nearly so in a larger supercell, of 96 atoms whose images lie 12.7 Å apart, and corrected them likewise. That changed their energies by +0.07 eV at +3, +0.02 eV at +2, +0.02 eV at +1, +0.19 eV at 0 and +0.34 eV at −1. In that cell they and the perfect crystal were last relaxed with four k-points in place of one, which by itself changed their energies by up to 0.01 eV, except that a state with a trapped or a widely spread carrier kept one, and takes that change from a state without it. The results include those changes, while the structures and the relaxation that follows a capture are the first cell's. Any other charge takes the change of the nearest one that was repeated. Counting from the valence-band top, the first cell alone gave (+3/+2) at 0.11 eV; (+2/+1) at 0.44 eV; (+1/0) at 1.24 eV.", "The level (+1/0) is shallow: no deeper state of its electron was found by a search that began in PBEsol, and a hydrogen-like model with a calculated band mass of 0.68 free-electron masses binds it by roughly 0.076 eV.", "At a charge of +3, it has 6 S at 2.37 to 2.42 Å. At a charge of +2, with one unpaired electron and 74% of the atoms' spin on four Mo and one Al, it has 6 S at 2.38 to 2.43 Å. At a charge of +1, it has 6 S at 2.39 to 2.43 Å.", "From its element at 0 K, whatever else that would form, it costs 1.21 eV less.", "At a charge of +2 the defect can capture an electron from the conduction-band bottom, which frees 0.99 eV. The atoms then move, by 1.1 amu^½ Å in mass-weighted distance, and give 0.03 eV to phonons, so the emission peaks at 0.95 eV. They relax too little within the cell for the phonons' energy to be told from noise, but by a classical estimate the band is 0.10 eV wide at half its height at 300 K. As it came, that energy is 30 meV, for a Huang–Rhys factor of 1.1, which is only for information. The two states' parabolas cross 7.1 eV up, which is the classical barrier to capture without light. Any error in HSE06's gap passes into these energies. With so little relaxation the barrier can't be told from noise either. In our tests of an earlier version of this method in GaN, emission peaks were 0.15 to 0.9 eV too low, or 4 to 26% of its gap.", "Each layer's mean position in its plane was held, since in a supercell one defect can make whole layers slide, as it couldn't in a large crystal. That near the valence-band top, and at so high a charge, (+3/+2) may not lie in the gap at all, given the error of the correction for the cell's size.", "With the Fermi level at the valence-band top, the formation energy is 4.78 eV at a charge of −1. By these runs that charge is never stable, and in a larger cell the defect may not keep it.", "The size correction reaches 2.0 eV in the first supercell, so the energy at a charge of +3 is less sure. The level (+3/+2) lies inside r²SCAN's own valence band, and would leave the gap if it moved with that edge to HSE06's.", "The chemical potentials rest on energies at 0 K in r²SCAN+rVV10, by our DFT code, of the elements, the host and any competing phases, each relaxed within its symmetry and searched for lower magnetic states in small cells. Those phases were picked from lists of known and predicted crystals by earlier calculations and learned potentials' estimates, so one may have been missed. Unmeasured cells that seem to be only the host with a little of the guest weren't counted."], "on HSE06": ["Our DFT code then relaxed the perfect cell and five of the defect's structures in HSE06, on the same lattice but without dispersion forces. The perfect cell's atoms moved by up to 0.02 Å, which gained 0.12 eV, and the defect's structures were given the same moves beforehand. The valence-band top and the gap of 1.30 eV are HSE06's by our DFT code for the crystal's own cell, whose atoms were relaxed likewise, but on a k-mesh and with its symmetry kept. That narrowed the gap by 0.13 eV.", "At each structure's end our DFT code searched for a lower electronic state, with the net spin free. The atoms were held in that search, so it can miss a state that is lower only once they have moved. At a charge of −1 the state that counts is that search's, with opposed moments and no net spin, and lies 0.04 eV below the state with no net spin from which the search began, which is part of its gain on relaxing.", "With r²SCAN+rVV10, VASP also relaxed the states that are stable or nearly so in a larger supercell, of 96 atoms whose images lie 12.7 Å apart, and corrected them likewise. That changed their energies by +0.07 eV at +3, +0.02 eV at +2, +0.02 eV at +1, +0.19 eV at 0 and +0.34 eV at −1. In that cell they and the perfect crystal were last relaxed with four k-points in place of one, which by itself changed their energies by up to 0.01 eV, except that a state with a trapped or a widely spread carrier kept one, and takes that change from a state without it. HSE06 wasn't run in that cell, and its energies at those charges are given the same changes. Any other charge takes the change of the nearest one that was repeated.", "As the Fermi level rises through the gap, the defect's charge goes from +3 to +2, then +1, then 0. (+3/+2) lies 0.05 eV above the valence-band top and 1.25 eV below the conduction-band bottom. (+2/+1) lies 0.42 eV above the valence-band top and 0.87 eV below the conduction-band bottom. (+1/0) is shallow: no deeper state of its electron was found, and a hydrogen-like model with a calculated band mass of 0.68 free-electron masses binds it by roughly 0.076 eV. No negative state was found to be stable in the gap (though the crossing (+1/−1) lies only 0.12 eV inside the conduction band).", "Counting from the valence-band top, the study from r²SCAN+rVV10's energies, in HSE06's gap of 1.43 eV on r²SCAN's structure, has (+3/+2) at 0.06 eV; (+2/+1) at 0.44 eV; (+1/0) shallow, about 0.076 eV from the conduction-band bottom by a hydrogen-like model.", "At a charge of +3, it has 6 S at 2.38 to 2.42 Å. At a charge of +2, with one unpaired electron and 63% of the atoms' spin on four Mo and one Al, it has 6 S at 2.39 to 2.44 Å. At a charge of +1, it has 6 S at 2.40 to 2.44 Å.", "In HSE06 some of the charge is in a band at a charge of 0, so that state is left out.", "The defect's own relaxation in HSE06 gained 0.01 eV at +3, 0.00 eV at +2, 0.00 eV at +1 and 0.11 eV at −1.", "At a charge of +2 the defect can capture an electron from the conduction-band bottom, which frees 0.87 eV. The atoms then move, by 1.1 amu^½ Å in mass-weighted distance, and give 0.03 eV to phonons, so the emission peaks at 0.85 eV. They relax too little within the cell for the phonons' energy to be told from noise, but by a classical estimate the band is 0.09 eV wide at half its height at 300 K. As it came, that energy is 29 meV, for a Huang–Rhys factor of 1.0, which is only for information. The two states' parabolas cross 6.4 eV up, which is the classical barrier to capture without light. Any error in HSE06's gap passes into these energies. With so little relaxation the barrier can't be told from noise either. This hybrid's light, as it's calculated here, wasn't checked against measurement.", "Each layer's mean position in its plane was held, since in a supercell one defect can make whole layers slide, as it couldn't in a large crystal. That near the valence-band top, and at so high a charge, (+3/+2) may not lie in the gap at all, given the error of the correction for the cell's size.", "These further numbers aren't settled. A state at a charge of 0 isn't counted, since some of the charge is in a band. If it is counted, then by HSE06's own states, at +3, +2, +1, 0 and −1, (+1/0) lies 0.07 eV below the conduction-band bottom. The energy of so spread an electron depends on the cell. At its one k-point, the perfect crystal's lowest empty level lies 0.23 eV above the conduction-band bottom, and the electron gains up to 0.15 eV by exchange with itself.", "A shallow level's depth isn't the hybrid's own, since the model takes the mass and permittivity that the study in r²SCAN used."], "on DD-RSH-CAM": ["Our DFT code then relaxed the perfect cell and five of the defect's structures in DD-RSH-CAM, on the same lattice but without dispersion forces. The perfect cell's atoms moved by up to 0.02 Å, which gained 0.13 eV, and the defect's structures were given the same moves beforehand. The valence-band top and the gap of 1.32 eV are DD-RSH-CAM's by our DFT code for the crystal's own cell, whose atoms were relaxed likewise, but on a k-mesh and with its symmetry kept. That narrowed the gap by 0.13 eV. DD-RSH-CAM's share of exact exchange falls from 100% at short range to 8% at long range, which is the inverse of the crystal's electronic permittivity, and is half way between at 0.3 Å. Where a band edge is made of d levels whose shell isn't full, DD-RSH-CAM's gap can be far too wide: by 1 to 3 eV in the monoxides from MnO to NiO (Liu et al., 2020, J. Phys.: Condens. Matter 32, 015502). In our tests it is 0.7 eV too wide in TiO₂, whose shell is empty, and in LiCoO₂, whose cobalt has no moment, it is 6.5 eV where HSE06 gives 4.2.", "At each structure's end our DFT code searched for a lower electronic state, with the net spin free. The atoms were held in that search, so it can miss a state that is lower only once they have moved. At a charge of −1 the state that counts is that search's, with opposed moments and no net spin, and lies 0.03 eV below the state with no net spin from which the search began, which is part of its gain on relaxing.", "With r²SCAN+rVV10, VASP also relaxed the states that are stable or nearly so in a larger supercell, of 96 atoms whose images lie 12.7 Å apart, and corrected them likewise. That changed their energies by +0.07 eV at +3, +0.02 eV at +2, +0.02 eV at +1, +0.19 eV at 0 and +0.34 eV at −1. In that cell they and the perfect crystal were last relaxed with four k-points in place of one, which by itself changed their energies by up to 0.01 eV, except that a state with a trapped or a widely spread carrier kept one, and takes that change from a state without it. DD-RSH-CAM wasn't run in that cell, and its energies at those charges are given the same changes. Any other charge takes the change of the nearest one that was repeated.", "As the Fermi level rises through the gap, the defect's charge goes from +2 to +1, then 0. (+2/+1) lies 0.37 eV above the valence-band top and 0.95 eV below the conduction-band bottom. (+1/0) is shallow: no deeper state of its electron was found, and a hydrogen-like model with a calculated band mass of 0.68 free-electron masses binds it by roughly 0.076 eV. No negative state was found to be stable in the gap (though the crossing (+1/−1) lies only 0.08 eV inside the conduction band).", "Counting from the valence-band top, the study from r²SCAN+rVV10's energies, in HSE06's gap of 1.4 eV, has (+3/+2) at 0.06 eV; (+2/+1) at 0.44 eV; (+1/0) shallow, about 0.076 eV from the conduction-band bottom by a hydrogen-like model. That puts (+3/+2) 1.36 eV and (+2/+1) 0.99 eV below HSE06's conduction-band bottom.", "At a charge of +2, with one unpaired electron and 64% of the atoms' spin on four Mo and one Al, it has 6 S at 2.39 to 2.44 Å. At a charge of +1, it has 6 S at 2.40 to 2.44 Å.", "The defect's own relaxation in DD-RSH-CAM gained 0.01 eV at +3, 0.00 eV at +2, 0.00 eV at +1, 0.04 eV at 0 and 0.08 eV at −1.", "At a charge of +2 the defect can capture an electron from the conduction-band bottom, which frees 0.95 eV. The atoms then move, by 1.1 amu^½ Å in mass-weighted distance, and give 0.03 eV to phonons, so the emission peaks at 0.92 eV. They relax too little within the cell for the phonons' energy to be told from noise, but by a classical estimate the band is 0.09 eV wide at half its height at 300 K. As it came, that energy is 27 meV, for a Huang–Rhys factor of 1.1, which is only for information. The two states' parabolas cross 7.3 eV up, which is the classical barrier to capture without light. Any error in DD-RSH-CAM's gap passes into these energies. With so little relaxation the barrier can't be told from noise either. This hybrid's light, as it's calculated here, wasn't checked against measurement.", "Each layer's mean position in its plane was held, since in a supercell one defect can make whole layers slide, as it couldn't in a large crystal.", "A shallow level's depth isn't the hybrid's own, since the model takes the mass and permittivity that the study in r²SCAN used."]}, "run_times": ["HSE06 single point, with a search for lower states, in our DFT code, 2 runs (48 to 49 atoms): 61 to 139 s each on 8 vCPUs (AMD EPYC).", "HSE06 relaxation, with a search for lower states, in our DFT code, 6 runs (48 to 49 atoms): 68 to 731 s each on 8 vCPUs (AMD EPYC, Intel Xeon).", "HSE06 band edges of the host in our DFT code (3 atoms): 7 s on 16 vCPUs (AMD EPYC).", "HSE06 relaxation of the host's own cell in our DFT code (3 atoms): 12 s on 8 vCPUs (AMD EPYC).", "HSE06 band edges of the host in our DFT code (3 atoms): 26 s on 8 vCPUs (Intel Xeon).", "DD-RSH-CAM single point, with a search for lower states, in our DFT code, 2 runs (48 to 49 atoms): 81 to 165 s each on 8 vCPUs (AMD EPYC).", "DD-RSH-CAM relaxation, with a search for lower states, in our DFT code, 6 runs (48 to 49 atoms): 103 to 3,723 s each on 8 vCPUs (AMD EPYC, Intel Xeon).", "DD-RSH-CAM band edges of the host in our DFT code (3 atoms): 7 s on 16 vCPUs (AMD EPYC).", "DD-RSH-CAM relaxation of the host's own cell in our DFT code (3 atoms): 15 s on 8 vCPUs (Intel Xeon).", "DD-RSH-CAM band edges of the host in our DFT code (3 atoms): 17 s on 8 vCPUs (Intel Xeon).", "HSE06 single point of a reference in our DFT code (1 atoms): 11 s on 8 vCPUs (AMD EPYC).", "r²SCAN+rVV10 single point, with a search for lower states, in our DFT code, 4 runs (48 to 49 atoms): 54 to 103 s each on 8 vCPUs (AMD EPYC).", "r²SCAN+rVV10 single point of a reference in our DFT code (1 atoms): 2 s on 8 vCPUs (AMD EPYC).", "G₀W₀ of the host in our DFT code (3 atoms): 116 s on 16 vCPUs (Intel Xeon).", "G₀W₀ of a doped supercell in our DFT code (49 atoms): 89 s on 16 vCPUs (Intel Xeon)."]}